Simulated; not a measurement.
{"formula": "Hf2ZrNi4Sb4", "space_group": "I-42m", "property": "spin–orbit splittings at the band edges", "method": {"name": "r²SCAN with spin–orbit coupling", "program": "dft", "known_error": "In our tests on 11 semiconductors with no atom heavier than tellurium, r²SCAN's split-off energies were typically 5% under the measured ones (in Carrier and Wei, arXiv:cond-mat/0403409), while its gaps are usually too narrow, and its spin splittings have had only one test against measurement (Sakano et al., arXiv:1205.3005)."}, "notes": ["The bands, and so the gap, were made self-consistent with spin–orbit coupling, with no atom moved.", "Coordinates of k are in the reciprocal axes of the conventional cell."], "caution": "The crystal's structure or ground state is in some doubt; see the notes after the results.", "structure": {"cell": {"a": 6.053, "c": 11.943}, "sites": [["Hf", "4d", 0, 0.5, 0.25], ["Zr", "2a", 0, 0, 0], ["Ni", "8i", 0.2399, 0.2399, 0.1298], ["Sb", "4c", 0, 0.5, 0], ["Sb", "4e", 0, 0, 0.2631]], "relaxed_in": "r²SCAN", "starting_structure": "a calculated one from the Open Quantum Materials Database"}, "values": {"r²SCAN_gap_without_the_coupling_eV": 0.8, "r²SCAN_gap_with_the_coupling_eV": 0.8, "valence_top_at": "near k = (0.5, 0.49, 0.03)", "conduction_bottom_at": "near k = (0.04, 0.04, 1)", "valence_spin_splitting_meV": 1, "valence_spin_splitting_coefficient_α_eV_Å": 0.09, "conduction_spin_splitting_meV": 7, "conduction_spin_splitting_coefficient_α_eV_Å": "under 0.05"}, "ground_state": {"method": "r²SCAN", "program": "dft", "energy_above_hull_meV_per_atom": 0, "magnetic_order": "none"}, "notes_on_the_results": {"notes": ["Without the coupling, neither edge is a threefold level that lies clear of the other bands, so no split-off energy is given.", "Spins at the valence edge: the band's two branches lie 1.3 meV apart. The edge lies 0.020 Å⁻¹ from the zone-boundary point k = (0.5, 0.5, 0), where time reversal makes them meet, and under 1 meV higher than the band there. Near that point they part by 2αk, with a linear coefficient α of 0.09 eV Å along [1 −1 0] and next to nothing across it. The edge was found in a direction in which α is under 0.05 eV Å. The spins keep mostly to one axis, along [1 1 0]. Their component along it makes up 100% of their squared length, with each direction of k weighted by its splitting squared. The points that are equivalent to it, or nearly, have other axes, and over them all the share is 50%. Rashba's pattern makes up 52% of the spins' squared length, with the same weights.", "Spins at the conduction edge: the band's two branches lie 6.6 meV apart. The edge lies 0.061 Å⁻¹ from the zone-boundary point k = (0, 0, 1), where time reversal makes them meet, and 4.0 meV lower than the band there. Near that point they have no splitting that is linear in k, or one with a coefficient under 0.05 eV Å. The fit gives about 0.017, which is too small to be resolved here.", "The remaining notes are on the crystal's structure and ground state.", "Without spin–orbit coupling, a narrow gap in r²SCAN of a compound of Sb, Te, Hg or Tl can be too wide as well as too narrow."]}, "run_times": {"this_property": ["r²SCAN+SOC single point with band energies (11 atoms, 75 k-points, with a search for the band edges over many further k-points): 60 s on 16 vCPUs (AMD EPYC)."]}}